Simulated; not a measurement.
{"formula": "Ca3SiO", "space_group": "Pm-3m", "property": "surface energy and band edges", "of": {"face": "(2 1 0)", "termination": "half a plane of CaSi, with Ca2O at 1.05 Å beneath it as cut"}, "method": {"name": "r²SCAN on a slab, with HSE06 for the band edges that are marked so", "program": "dft", "known_error": "In our tests on ten faces, ionisation energies were on average 0.4 eV off in HSE06 and 0.8 in r²SCAN, and up to 1.1 and 1.7 too low (MgO), and seven faces' affinities 0.3 and 0.4 eV off on average, and up to 0.9 and 1.2; the surface energy is untested."}, "notes": ["The band edges are the crystal's own, and leave out the face's states in the gap.", "The cut leaves half of one plane on each side, and a face that ends in a whole plane can have very different values.", "The cut breaks 20.3 Ca–Si (3.32 Å) and 6.1 Ca–O (2.35 Å) bonds per nm², for the two new faces together.", "The slab is bare and stoichiometric. A learned potential (PET-OMat) chose its cut and starting positions, from which r²SCAN relaxed it, with its middle held. A reconstruction may have been missed."], "caution": "Some of these results are doubtful; see the notes after them.", "values": {"surface_energy_J_per_m2": 1.11, "ionisation_energy_eV": 2.66, "electron_affinity_eV": 2.49, "ionisation_energy_hse06_eV": 2.81, "electron_affinity_hse06_eV": 2.35, "gap_at_face_eV": 0.04, "empty_surface_states_below_conduction_bottom_eV": 0.14, "tensile_surface_stress_averaged_over_directions_N_per_m": 0.2, "outer_atoms_move_out_from_slab_middle_A": {"Si": -0.4, "Ca": -0.4}}, "structure": {"cell": {"a": 4.696}, "sites": [["Ca", "3c", 0, 0.5, 0.5], ["Si", "1a", 0, 0, 0], ["O", "1b", 0.5, 0.5, 0.5]], "relaxed_in": "r²SCAN", "starting_structure": "a calculated one from the Open Quantum Materials Database", "slab": {"atoms": 90, "thickness_A": 18.9, "surface_cell": {"a": 9.39, "b": 10.5, "gamma": 90.0}}}, "ground_state": {"method": "r²SCAN", "program": "dft", "energy_above_hull_meV_per_atom": 0, "magnetic_order": "none"}, "notes_on_the_results": {"notes": ["Those differ slightly, which adds to the error of any difference between the runs, and can by itself fail a check.", "Another cut of this face, which the learned potential puts about as low or lower, wasn't calculated to the end or failed a check.", "The remaining notes are on the crystal's structure and ground state.", "In r²SCAN, a gap as narrow as this crystal's is often half the real one, or less."]}, "run_times": {"this_property": ["The learned potential PET-OMat, first guess at the structure, which DFT may not use (5 atoms): 8 s on 4 vCPUs (AMD EPYC).", "The learned potential PET-OMat, screening and relaxations of candidate slabs, 3 runs (at most 128 atoms): from 47 s (1 face) to 1.9 min (7 faces) on 16 vCPUs, summing to 3.5 min.", "r²SCAN relaxation in a fixed cell, 7 runs (cell with vacuum): from 20 s (25 atoms, 20 k-points, 6 steps) to 93 s (90 atoms, 9 k-points, 5 steps) on 16 vCPUs (AMD EPYC), summing to 5.6 min.", "r²SCAN single point, 9 runs: from 6 s (5 atoms, 288 k-points) to 46 s (25 atoms, 36 k-points, cell with vacuum) on 4 vCPUs, summing to 3.8 min.", "r²SCAN single point, 10 runs: from 13 s (10 atoms, 1,008 k-points) to 1.8 min (45 atoms, 72 k-points, cell with vacuum) on 16 vCPUs (AMD EPYC), summing to 7.8 min.", "r²SCAN single point with band energies, 2 runs (cell with vacuum): 49 s (35 atoms, 30 k-points, bands at 22 k-points) and 2.3 min (90 atoms, 9 k-points, bands at 12 k-points) on 16 vCPUs (AMD EPYC).", "r²SCAN single point with band energies, 2 runs (5 atoms, bands at 1 k-point): 4 s (128 k-points) and 5 s (256 k-points) on 4 vCPUs (Intel Xeon).", "HSE06 single point (5 atoms, 128 k-points): 7 s on 16 vCPUs (AMD EPYC).", "HSE06 single point with band energies (5 atoms, 128 k-points, bands at 2 k-points): 10 s on 16 vCPUs (AMD EPYC).", "HSE06 single point, 2 runs (cell with vacuum): 52 s (25 atoms, 12 k-points) and 7.9 min (60 atoms, 4 k-points) on 16 vCPUs.", "r²SCAN single point (30 atoms, 15 k-points, cell with vacuum): 51 s on 4 vCPUs (AMD EPYC).", "HSE06 single point (30 atoms, 15 k-points, cell with vacuum): 11 min on 16 vCPUs (AMD EPYC).", "Together these used 11 vCPU-hours.", "These runs were for 5 cuts of its faces together."]}}